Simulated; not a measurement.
{"formula": "SrMgSi2", "space_group": "Pnma", "property": "Bader charges", "method": {"name": "r²SCAN, with Bader's analysis of the density", "program": "our DFT code", "known_error": "In our tests on over 100 crystals, our DFT code's and VASP's mean charges of an element differed by 0.01 e in the median, and by about 0.3 e at most, in perchlorates, where our DFT code's match a calculation with all the electrons."}, "notes": ["Sites are numbered by element in the order of the structure's list, and are given only where an element's atoms differ by 0.05 e or more.", "A Bader charge is not an oxidation state: in a salt it's usually smaller, and in an alloy it also counts how the atoms share the space.", "Our own script averages the atoms' charges, and gives any maximum of the density on a bond between two like atoms of a non-metal or metalloid to those atoms.", "Electrons between the atoms, as in an electride, count as an atom's unless the density has a maximum there."], "structure": {"cell": {"a": 14.397, "b": 4.439, "c": 11.397}, "sites": [["Sr", "4c", 0.0621, 0.25, 0.2403], ["Sr", "4c", 0.3045, 0.25, 0.478], ["Mg", "4c", 0.0596, 0.25, 0.5583], ["Mg", "4c", 0.3109, 0.25, 0.1817], ["Si", "4c", 0.0317, 0.25, 0.9714], ["Si", "4c", 0.1067, 0.25, 0.7889], ["Si", "4c", 0.2765, 0.25, 0.7759], ["Si", "4c", 0.3679, 0.25, 0.9534]], "relaxed_in": "r²SCAN", "starting_structure": "a calculated one from the Materials Project"}, "values": {"mean_charges_e": {"Sr": 1.35, "Mg": 1.51, "Si": -1.43}, "charges_of_unlike_sites_e": {"Si1": -0.74, "Si2": -1.46, "Si3": -1.32, "Si4": -2.19}, "mean_basin_volumes_Å3": {"Sr": 19.7, "Mg": 7.3, "Si": 32.0}}, "ground_state": {"method": "r²SCAN", "program": "our DFT code", "energy_above_hull_meV_per_atom": 0, "magnetic_order": "none"}, "run_times": {"this_property": ["Our DFT code, r²SCAN single point with Bader charges (32 atoms, 144 k-points): 29 s on 16 vCPUs (AMD EPYC)."]}}